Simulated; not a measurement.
{"formula": "KMo3O9", "space_group": "C2/m", "property": "formation and cohesive energy", "units": {"formation energy": "eV per atom", "cohesive energy": "eV per atom"}, "notes": ["The measured volume is a single paper's, mostly at room temperature, and other papers' can differ from it by 1 or 2%.", "These energies are for 0 K, without zero-point motion, and without spin–orbit coupling unless their method names it.", "The starting structure is a measured one from the Crystallography Open Database, with 26 atoms in the primitive cell.", "The ground states with a U are in r²SCAN+U (U = 2.7 eV on Mo) and PBE+U (U = 4.38 eV on Mo).", "Each ground state has the lowest of a few collinear magnetic orders, which needn't be the real crystal's.", "A method without structure_from relaxed the crystal itself. Its time sums all of its runs on this crystal, with any search of magnetic orders. A method with structure_from starts from that ground state, whose runs its time leaves out, and so does one with relaxed_again_from, which then relaxes the crystal by its own method. Runs on elements and free atoms, which many crystals share, are mostly left out too. Machines differ, so like runs' times can differ severalfold. K-points are counted before symmetry."], "calculated": {"the local density approximation": [{"method": "LDA", "program": "our DFT code", "notes": ["Its PAW files were made for PBE, and in tests two programs' LDA formation energies typically differed by 0.01 eV per atom, and by 0.02 in oxides."], "values": {"formation energy": -2.288}, "volume_above_measured_percent": -6.0, "magnetic_order": "none", "vCPU_hours": 0.37, "longest_run": "Our DFT code, LDA single point with band energies (26 atoms, 80 k-points, bands at 52 k-points): 34 s on 16 vCPUs (Intel Xeon)"}], "GGAs": [{"method": "BLYP", "program": "our DFT code", "caution": "Some of these results are doubtful; see the notes after them.", "values": {"formation energy": -2.158}, "volume_above_measured_percent": 15.1, "magnetic_order": "none", "vCPU_hours": 0.41, "longest_run": "Our DFT code, BLYP relaxation (26 atoms, 30 k-points, 11 steps): 18 s on 16 vCPUs (AMD EPYC)", "notes_on_the_results": {"notes": ["Its relaxation moved far from the starting structure, so its bonding may differ from the real crystal's."]}}, {"method": "PBE", "program": "VASP 6.6.1", "values": {"formation energy": -2.016}, "volume_above_measured_percent": 9.3, "magnetic_order": "none"}, {"method": "PBE", "program": "our DFT code", "values": {"formation energy": -2.013}, "volume_above_measured_percent": 9.2, "magnetic_order": "none", "vCPU_hours": 0.31, "longest_run": "Our DFT code, PBE relaxation (26 atoms, 30 k-points, 9 steps): 18 s on 16 vCPUs (Intel Xeon)"}, {"method": "PBEsol", "program": "our DFT code", "values": {"formation energy": -2.048}, "volume_above_measured_percent": 2.3, "magnetic_order": "none", "vCPU_hours": 0.32, "longest_run": "Our DFT code, PBEsol single point (26 atoms, 16 k-points, spin-polarised, light settings): 23 s on 4 vCPUs (AMD EPYC)"}, {"method": "PBEsol", "program": "VASP 6.6.1", "values": {"formation energy": -2.056}, "volume_above_measured_percent": 2.0, "magnetic_order": "none"}, {"method": "revPBE", "program": "our DFT code", "values": {"formation energy": -1.896}, "volume_above_measured_percent": 17.0, "magnetic_order": "none", "vCPU_hours": 0.57, "longest_run": "Our DFT code, revPBE relaxation (26 atoms, 48 k-points, 5 steps): 33 s on 16 vCPUs (Intel Xeon)"}, {"method": "RPBE", "program": "our DFT code", "values": {"formation energy": -1.949}, "volume_above_measured_percent": 60.6, "magnetic_order": "none", "vCPU_hours": 0.77, "longest_run": "Our DFT code, RPBE single point with band energies (26 atoms, 48 k-points, bands at 86 k-points): 64 s on 16 vCPUs (Intel Xeon)"}], "GGAs with dispersion forces": [{"method": "BEEF-vdW", "program": "VASP 6.6.1", "values": {"formation energy": -2.022}, "volume_above_measured_percent": 8.9, "magnetic_order": "none"}, {"method": "optB86b-vdW", "program": "VASP 6.6.1", "values": {"formation energy": -2.152}, "volume_above_measured_percent": -0.2, "magnetic_order": "none"}, {"method": "optB88-vdW", "program": "VASP 6.6.1", "values": {"formation energy": -2.238}, "volume_above_measured_percent": 0.4, "magnetic_order": "none"}, {"method": "PBE+D3", "program": "our DFT code", "values": {"formation energy": -2.005}, "volume_above_measured_percent": 2.1, "magnetic_order": "none", "vCPU_hours": 0.47, "longest_run": "Our DFT code, PBE+D3 single point with band energies (26 atoms, 72 k-points, bands at 118 k-points): 51 s on 16 vCPUs (Intel Xeon)"}, {"method": "rev-vdW-DF2", "program": "VASP 6.6.1", "values": {"formation energy": -2.136}, "volume_above_measured_percent": 0.5, "magnetic_order": "none"}, {"method": "revPBE+D3", "program": "our DFT code", "values": {"formation energy": -1.883}, "volume_above_measured_percent": 2.8, "magnetic_order": "none", "vCPU_hours": 0.35, "longest_run": "Our DFT code, revPBE+D3 relaxation (26 atoms, 30 k-points, 9 steps): 31 s on 16 vCPUs (Intel Xeon)"}, {"method": "rVV10", "program": "VASP 6.6.1", "values": {"formation energy": -2.183}, "volume_above_measured_percent": 1.1, "magnetic_order": "none"}, {"method": "vdW-DF-cx", "program": "VASP 6.6.1", "values": {"formation energy": -2.084}, "volume_above_measured_percent": 0.8, "magnetic_order": "none"}, {"method": "vdW-DF2", "program": "VASP 6.6.1", "values": {"formation energy": -2.33}, "volume_above_measured_percent": 7.4, "magnetic_order": "none"}, {"method": "vdW-DF3-opt2", "program": "VASP 6.6.1", "values": {"formation energy": -2.168}, "volume_above_measured_percent": -0.8, "magnetic_order": "none"}], "meta-GGAs": [{"method": "LAK", "program": "VASP 6.6.1", "values": {"formation energy": -2.237}, "volume_above_measured_percent": 0.7, "magnetic_order": "none"}, {"method": "MS2", "program": "VASP 6.6.1", "values": {"formation energy": -2.018}, "volume_above_measured_percent": 2.7, "magnetic_order": "none"}, {"method": "revTPSS", "program": "VASP 6.6.1", "notes": ["In our tests this functional took one or more elements, which it isn't run on, to energies that seem too low by over 0.1 eV per atom. A compound could do the same."], "values": {"formation energy": -1.946}, "volume_above_measured_percent": 7.4, "magnetic_order": "none"}, {"method": "r²SCAN", "program": "our DFT code", "values": {"formation energy": -2.158, "cohesive energy": 5.49}, "volume_above_measured_percent": 1.1, "magnetic_order": "none", "vCPU_hours": 0.34, "longest_run": "Our DFT code, r²SCAN single point (26 atoms, 24 k-points, spin-polarised, light settings): 22 s on 4 vCPUs (AMD EPYC)"}, {"method": "r²SCAN", "program": "VASP 6.6.1", "values": {"formation energy": -2.17, "cohesive energy": 5.47}, "volume_above_measured_percent": 1.1, "magnetic_order": "none"}, {"method": "r²SCAN", "program": "ABINIT 10.8.3", "notes": ["With this program's PAW files, the formation energies of some oxides, nitrides and fluorides lay 0.04 to 0.07 eV per atom from another program's in tests."], "values": {"formation energy": -2.148}, "volume_above_measured_percent": 1.5, "magnetic_order": "none"}, {"method": "r²SCAN+D3", "program": "our DFT code", "values": {"formation energy": -2.159}, "volume_above_measured_percent": -1.7, "magnetic_order": "none", "vCPU_hours": 0.43, "longest_run": "Our DFT code, r²SCAN+D3 single point (26 atoms, 24 k-points, spin-polarised, light settings): 49 s on 4 vCPUs (AMD EPYC)"}, {"method": "r²SCAN+D4", "program": "our DFT code", "values": {"formation energy": -2.183}, "volume_above_measured_percent": -1.0, "magnetic_order": "none", "vCPU_hours": 0.36, "longest_run": "Our DFT code, r²SCAN+D4 single point (26 atoms, 24 k-points, spin-polarised, light settings): 47 s on 4 vCPUs (AMD EPYC)"}, {"method": "r²SCAN+rVV10", "program": "our DFT code", "values": {"formation energy": -2.189, "cohesive energy": 5.62}, "volume_above_measured_percent": -2.8, "magnetic_order": "none", "vCPU_hours": 0.43, "longest_run": "Our DFT code, r²SCAN+rVV10 single point with band energies (26 atoms, 72 k-points, bands at 123 k-points): 26 s on 16 vCPUs (Intel Xeon)"}, {"method": "SCAN", "program": "VASP 6.6.1", "values": {"formation energy": -2.172}, "volume_above_measured_percent": -0.5, "magnetic_order": "none"}], "functionals with a Hubbard U": [{"method": "PBE+U", "program": "our DFT code", "is_fitted_to_such_measurements": true, "notes": ["The reference energies of O₂, F₂, Cl₂ and each metal with a U, and most values of U, were fitted to measured formation enthalpies, which may have included this crystal's."], "values": {"formation energy": -2.019}, "volume_above_measured_percent": 10.8, "magnetic_order": "antiferromagnetic", "vCPU_hours": 4.4, "longest_run": "Our DFT code, PBE+U search for the lowest filling of the orbitals (26 atoms, 9 k-points, spin-polarised, light settings): 3.5 min on 4 vCPUs (AMD EPYC)", "notes_on_the_results": {"notes": ["Its relaxed structure has space group P-1."]}}, {"method": "r²SCAN+U", "program": "our DFT code", "is_fitted_to_such_measurements": true, "notes": ["The reference energies of O₂, F₂, Cl₂ and each metal with a U, and most values of U, were fitted to measured formation enthalpies, which may have included this crystal's."], "values": {"formation energy": -2.004}, "volume_above_measured_percent": 1.7, "magnetic_order": "antiferromagnetic", "vCPU_hours": 2.1, "longest_run": "Our DFT code, r²SCAN+U search for the lowest filling of the orbitals (26 atoms, 9 k-points, spin-polarised, light settings): 3.5 min on 4 vCPUs (AMD EPYC)"}], "hybrid functionals": [{"method": "B3LYP", "program": "our DFT code", "values": {"formation energy": -2.152}, "volume_above_measured_percent": 9.1, "magnetic_order": "none", "vCPU_hours": 6.7, "longest_run": "Our DFT code, B3LYP single point (26 atoms, 30 k-points, spin-polarised): 11 min on 16 vCPUs (AMD EPYC)"}, {"method": "HSE06", "program": "our DFT code", "values": {"formation energy": -1.961}, "volume_above_measured_percent": 5.2, "magnetic_order": "none", "vCPU_hours": 9.0, "longest_run": "Our DFT code, HSE06 single point (26 atoms, 30 k-points, spin-polarised): 18 min on 16 vCPUs (Intel Xeon)"}, {"method": "HSE06+D3", "program": "our DFT code", "values": {"formation energy": -1.918}, "volume_above_measured_percent": -2.4, "magnetic_order": "none", "vCPU_hours": 5.4, "longest_run": "Our DFT code, HSE06+D3 single point (26 atoms, 30 k-points, spin-polarised): 6.0 min on 16 vCPUs (AMD EPYC)"}, {"method": "HSEsol", "program": "our DFT code", "values": {"formation energy": -2.008}, "volume_above_measured_percent": 0.5, "magnetic_order": "none", "vCPU_hours": 11, "longest_run": "Our DFT code, HSEsol relaxation (26 atoms, 30 k-points, 8 steps): 12 min on 16 vCPUs (AMD EPYC)"}, {"method": "PBE0", "program": "our DFT code", "values": {"formation energy": -1.97}, "volume_above_measured_percent": 5.2, "magnetic_order": "none", "vCPU_hours": 13, "longest_run": "Our DFT code, PBE0 single point (26 atoms, 30 k-points, spin-polarised): 35 min on 16 vCPUs (Intel Xeon)"}, {"method": "r²SCAN0", "program": "our DFT code", "values": {"formation energy": -2.065}, "volume_above_measured_percent": -0.1, "magnetic_order": "none", "vCPU_hours": 6.5, "longest_run": "Our DFT code, r²SCAN0 single point (26 atoms, 30 k-points, spin-polarised): 12 min on 16 vCPUs (Intel Xeon)"}, {"method": "r²SCANh", "program": "our DFT code", "values": {"formation energy": -2.12}, "volume_above_measured_percent": 0.9, "magnetic_order": "none", "vCPU_hours": 6.7, "longest_run": "Our DFT code, r²SCANh single point (26 atoms, 30 k-points, spin-polarised): 11 min on 16 vCPUs (AMD EPYC)"}]}, "without_a_value": [{"methods": ["AM05 in VASP"], "why": "It ran, and gave no value of this that we count. Its report says: Elemental O couldn't be calculated in AM05, so there is no formation energy."}, {"methods": ["r²SCAN-L in VASP"], "why": "Our set-up doesn't run it."}, {"methods": ["OFR2 in VASP"], "why": "Our set-up doesn't run it."}]}